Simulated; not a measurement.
{"formula": "SrCaF4", "space_group": "R-3m", "property": "quasiparticle band gap", "method": {"name": "G₀W₀ from r²SCAN, without phonons or spin–orbit coupling, but for the values that name the coupling", "program": "dft", "known_error": "In our tests on 11 crystals to which it gave over 7 eV, G₀W₀ from r²SCAN missed the measured band gap by 0.45 eV on average and by up to 0.9, and was too wide in all five oxides and too narrow in three of four fluorides."}, "notes": ["For the gap with spin–orbit coupling, each band edge is moved as the coupling moves it in r²SCAN.", "Excitons absorb light below this gap: in our calculations on halides by 0.1 eV in a network with a narrow gap, as in PbI₂, and by 0.5 to 2.3 eV where the gap is wide or the complexes are separate, as in NaCl, LiF and Cs₂TiBr₆.", "The DFT code gives the quasiparticle levels, and our own scripts extrapolate them in plane waves and k-points and interpolate them onto a denser mesh of k-points.", "Coordinates of k are in the reciprocal axes of the conventional cell."], "structure": {"cell": {"a": 3.979, "c": 19.408}, "sites": [["Sr", "3a", 0, 0, 0], ["Ca", "3b", 0, 0, 0.5], ["F", "6c", 0, 0, 0.1292], ["F", "6c", 0, 0, 0.3794]], "relaxed_in": "r²SCAN", "starting_structure": "a calculated one from the Alexandria database"}, "values": {"band_gap_eV": 11.1, "gap_type": "indirect", "valence_top_at": "zone-boundary point k = (0, 0.5, 1)", "conduction_bottom_at": "Γ", "least_direct_gap_eV": 11.32, "least_direct_gap_at": "Γ", "numerical_error_eV": 0.11, "quasiparticle_weight_at_valence_top": 0.81, "quasiparticle_weight_at_conduction_bottom": 0.9, "gap_between_the_same_states_in_r²SCAN_eV": 7.62, "gap_between_the_same_states_with_bare_exchange_eV": 18.8, "band_gap_with_spin_orbit_eV": 11.1, "least_direct_gap_with_spin_orbit_eV": 11.29}, "ground_state": {"method": "r²SCAN", "program": "dft", "energy_above_hull_meV_per_atom": 15, "band_gap_eV": 7.62, "magnetic_order": "none"}, "notes_on_the_results": {"notes": ["On 64 k-points, with the screening and the empty bands cut off at 100 eV, G₀W₀'s gap is an unconverged 10.32 eV. Extrapolating the mesh, from 32 and 64 points, changes that by −0.01 eV. Extrapolating the basis, by runs with harder PAW files and cutoffs of up to 400 eV on a coarser mesh, and by a remainder that is fitted to higher cutoffs in small cells, changes it by +0.79 eV. The numerical error is about ±0.11 eV, mostly from the basis.", "Leaving out phonons usually makes so wide a gap wider than the real one, but G₀W₀ itself can fall short here, and the two errors then partly cancel: against measured gaps with the phonons' narrowing removed, G₀W₀ from r²SCAN was 0.3 eV too narrow in MgO and 0.9 in LiF.", "Spin–orbit coupling changes r²SCAN's gap by under 0.02 eV."]}, "run_times": {"this_property": ["G₀W₀@r²SCAN quasiparticle energies with their ground state, 6 runs (6 atoms): from 5 s (4 k-points, 225 bands, 100 eV screening cutoff) to 29 s (4 k-points, 1,636 bands, 400 eV screening cutoff) on 4 vCPUs (Intel Xeon), summing to 76 s.", "r²SCAN single point with band energies (6 atoms, 108 k-points, bands at 10 k-points): 4 s on 4 vCPUs (Intel Xeon).", "r²SCAN+SOC single point with band energies (6 atoms, 108 k-points, with a search for the band edges over many further k-points): 7 s on 16 vCPUs (Intel Xeon).", "Together these used 7.2 vCPU-minutes."]}}